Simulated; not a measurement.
{"molecule": "VO(OH)2", "what": "How dihydroxooxovanadium ionises, takes up an electron and breaks into ions, in the gas", "formula": "H2O3V", "ligands": {"OH": "hydroxo"}, "about": "Each species is calculated as one molecule in vacuum, in its lowest form found. Molecules are chosen to fill series, and some have never been made.", "series": ["The ions of MO(OH)2, in the gas", "The ions of V(O)X2, in the gas", "The ions of VO(OH)ₙ, in the gas", "Ions by the loss of O from MO(OH)2, in the gas", "Ions by the loss of O from V(O)X2, in the gas", "Ions by the loss of O from VO(OH)ₙ, in the gas", "Ions by the loss of OH from MO(OH)2, in the gas", "Ions by the loss of X from V(O)X2, in the gas", "Ions by the loss of OH from VO(OH)ₙ, in the gas"], "method": {"program": "PySCF 2.15.1, with density fitting. Our own code converges most of its orbitals, by direct minimisation, moves the atoms, and does some of its sums in a faster order.", "structures": "Relaxed in ωB97X-D3(BJ) and def2-TZVP (def2-SVP on C and H past 12 atoms), with core potentials beyond Kr, and with diffuse s and p functions for an anion. Differences of its forces gave the harmonic vibrations. Hirshfeld's charges and spins rest on spherical, spin-restricted Hartree–Fock atoms in their ground configurations, with fractional fillings.", "search": "A neutral's shapes, conformers and spins were searched with the learned potential OrbMol-v2, and then with DFT. Each ion was relaxed in its likely spins, first in def2-SVP, from the neutral's structure, from forms that the potential proposed and, with up to 8 atoms, from stretched and bent ones. It's the lowest form that any start reached, even if its bonds changed. Other isomers weren't searched for, and may lie lower.", "energies": "Differences of single points on those structures, with all electrons and scalar relativity (X2C), in x2c-TZVPPall with diffuse s, p and d functions (on H, x2c-TZVPall with a diffuse s). Each electronic state is the lowest found in ωB97X-D3(BJ), and the other methods start from it. Open shells are unrestricted, and so is a singlet where that was found to lower it. The main method is ωB97M-V, whose VV10 term is added after convergence, and B2GP-PLYP is a double hybrid. Each species has the spin that is lowest in ωB97M-V, unless all three other functionals put another lower. PBE0, and r²SCAN more so, tend to spread a hole or an extra electron too widely, which makes such ions too stable. An anion counts only if it holds its electron, in ωB97M-V and at its own structure, since the energy of one that doesn't depends on the basis.", "CCSD(T)": "On BHandHLYP's determinant of the same state, in x2c-QZVPPall with diffuse s to f functions (on H, x2c-TZVPPall with diffuse s and p). The empty orbitals are cut to the natural ones with fillings over about 10⁻⁴, and MP2 adds the rest. The valence is correlated, with the outer core of groups 1 to 12 and the filled d shell of groups 13 and 14. It isn't extrapolated to a complete basis.", "shared_terms": "Every method's value includes the same spin–orbit shift, from two-component X2C with Boettger's screening, in a split-valence basis, with 30% exact and 70% non-collinear Slater exchange, whose spin part is scaled where a transition metal's spin would otherwise change. In tests that scaling itself lowered a state by up to 0.14 eV (2% of an ionisation energy), and which states had it isn't recorded. The shift can also miss much of a degenerate level's lowering, which matters most in small radicals of heavy metals. Adiabatic values and thresholds are for 0 K, with the same unscaled zero-point energies. Vertical ones have none. An affinity is positive where the anion lies below the neutral.", "neutrals_whose_search_was_refined_in_PBE0-D3(BJ)_in_dft": ["VO(OH)2", "OH"]}, "checks_against_measurements": ["On 24 measured vertical ionisation energies of transition metals' compounds (d⁰ and d¹⁰ halides and oxides, metallocenes and two carbonyls), ωB97M-V is off by a mean of 0.22 eV (2.3%), which passes the limit of 5% that was set beforehand, as do its trends. It had no case like this one, so this counts as unchecked.", "On 23 measured adiabatic ionisation energies of transition metals' compounds (small oxides, carbonyls, Cp compounds and three monofluorides), ωB97M-V is off by a mean of 0.22 eV (2.9%), which passes the limit of 5% that was set beforehand, as do its trends. It had no case like this one, so this counts as unchecked.", "On 36 measured adiabatic electron affinities of transition metals' compounds (mostly oxides and carbonyls, with only two halides), ωB97M-V is off by a mean of 0.20 eV (9.8%), which passes the limit of 12% that was set beforehand, as do its trends. It had no case like this one, so this counts as unchecked.", "On 14 measured vertical detachment energies (two thirds of them of metal halides' closed-shell anions), ωB97M-V is off by a mean of 0.13 eV (2.7%), but that is too few to judge. It gave no value for 1 more. Its mean signed error is -2.0%, and its largest is 0.22 eV. Its differences between related molecules are 17% off, and 5 of the 5 that are clearly not zero have the right sign. The other methods' mean errors are PBE0-D3(BJ) 11.1% on 14, r²SCAN-D4 15.0% on 14, B2GP-PLYP-D3(BJ) 5.4% on 14, CCSD(T) 1.2% on 14.", "On 16 measured thresholds of dissociative ionisation (of halomethanes, three hydrides and three carbonyls), ωB97M-V is off by a mean of 0.25 eV (2.1%), which passes the limit of 3% that was set beforehand, as do its trends. It had no case like this one, so this counts as unchecked.", "Vertical affinities and the other thresholds have no check of their own."], "check_of_the_search": "120 of these molecules, of up to 25 atoms, were drawn at random and calculated again from other starts, with twice the search. Of 63 main-group ones, 59 kept their ionisation energies and adiabatic affinity within 0.05 eV (about 0.5% of an ionisation energy), and in 1 a value changed by over 0.2 eV or only one search found the ion. Of 57 with a transition metal, 54 kept their ionisation energies and adiabatic affinity within 0.05 eV (about 0.5% of an ionisation energy), and in none a value changed by over 0.2 eV or only one search found the ion.", "check_in_a_second_code": "Psi4 1.11 repeated ωB97M-V's single points for 56 small molecules drawn at random, from its own first guess and with no search for the electronic state. Of 99 adiabatic ionisation energies and affinities, 88 agree within 0.02 eV (about 0.2% of an ionisation energy, or 1% of an affinity), and 9 differ by over 0.1 eV. In 8 of those Psi4's total energies are the higher, as they would be if it stopped in a higher state. The median difference is 0.3 meV. ", "doubts": ["Some of these results are doubtful; see the notes after them."], "ionisation": {"vertical_ionisation_energy": {"eV": {"ωB97M-V": 9.33, "PBE0-D3(BJ)": 9.22, "r²SCAN-D4": 8.81, "B2GP-PLYP-D3(BJ)": 8.39, "CCSD(T)": 8.88}, "agreement": "They agree on its sign, and span 0.94 eV (10% of ωB97M-V's).", "of_which_eV": {"spin–orbit": 0.0}}, "adiabatic_ionisation_energy": {"eV": {"ωB97M-V": 8.98, "PBE0-D3(BJ)": 8.86, "r²SCAN-D4": 8.54, "B2GP-PLYP-D3(BJ)": 8.28, "CCSD(T)": 8.65}, "agreement": "They agree on its sign, and span 0.70 eV (8% of ωB97M-V's).", "of_which_eV": {"zero-point": 0.04, "spin–orbit": 0.0}}, "the_ion's_relaxation_from_the_neutral's_structure_in_ωB97M-V_eV": -0.39, "the_orbital_that_is_emptied_in_ωB97M-V": {"percent_on": {"V 3d": 73, "V 4s": 13, "O 2p": 12}, "rms_radius_Å": 1.1, "without_that_electron_it_is_a": "singlet"}}, "attachment": {"vertical_electron_affinity": {"eV": {"ωB97M-V": 0.92, "PBE0-D3(BJ)": 0.73, "r²SCAN-D4": 0.64, "B2GP-PLYP-D3(BJ)": 0.4, "CCSD(T)": 0.73}, "agreement": "They agree on its sign, and span 0.52 eV (57% of ωB97M-V's).", "of_which_eV": {"spin–orbit": 0.0}}, "adiabatic_electron_affinity": {"eV": {"ωB97M-V": 1.36, "PBE0-D3(BJ)": 1.27, "r²SCAN-D4": 1.01, "B2GP-PLYP-D3(BJ)": 1.0, "CCSD(T)": 1.14}, "agreement": "They agree on its sign, and span 0.36 eV (26% of ωB97M-V's).", "of_which_eV": {"zero-point": 0.07, "spin–orbit": 0.0}}, "anion's_vertical_detachment_energy": {"eV": {"ωB97M-V": 1.97, "PBE0-D3(BJ)": 1.89, "r²SCAN-D4": 1.55, "B2GP-PLYP-D3(BJ)": 1.61, "CCSD(T)": 1.67}, "agreement": "They agree on its sign, and span 0.42 eV (21% of ωB97M-V's).", "of_which_eV": {"spin–orbit": 0.0}}, "the_ion's_relaxation_from_the_neutral's_structure_in_ωB97M-V_eV": -0.37, "the_extra_electron's_orbital_in_the_relaxed_anion_in_ωB97M-V": {"percent_on": {"V 3d": 83, "O 2p": 13, "beyond the free atoms' filled and partly filled shells": 4}, "rms_radius_Å": 1.1, "without_that_electron_it_is_a": "doublet"}}, "breaking": {"a_threshold_is": "The least energy that an electron has to bring, for two parts at rest in their lowest forms. An ion can appear later than that, since no barrier or rate of breaking is calculated, and attachment happens only at the molecule's resonances, which aren't calculated either. A negative threshold means that the step gives out energy. To break a bond into neutrals or an ion pair, an electron usually has to excite the molecule first, which can take several eV more than the energy given. Only the breaks that are listed were calculated, and another, such as one within a ligand or the loss of H2 or HX, may need less.", "breaks": [{"parts": [{"species": "V(OH)2", "name": "dihydroxovanadium", "spins": {"V(OH)2": "quartet", "V(OH)2⁺": "triplet", "V(OH)2⁻": "triplet"}, "in_ωB97M-V_eV": {"adiabatic ionisation energy": 7.57, "adiabatic electron affinity": 0.29}}, {"species": "O", "name": "oxygen atom", "spins": {"O": "triplet", "O⁺": "quartet", "O⁻": "doublet"}, "in_ωB97M-V_eV": {"adiabatic ionisation energy": 13.79, "adiabatic electron affinity": 1.47}}], "thresholds": [{"bond dissociation energy at 0 K": "VO(OH)2 → V(OH)2 + O", "eV": {"ωB97M-V": 5.75, "PBE0-D3(BJ)": 5.73, "r²SCAN-D4": 6.47, "B2GP-PLYP-D3(BJ)": 6.26, "CCSD(T)": 6.26}, "agreement": "They agree on its sign, and span 0.74 eV (13% of ωB97M-V's).", "of_which_eV": {"zero-point": -0.11, "spin–orbit": 0.0}}, {"dissociative ionisation": "e⁻ + VO(OH)2 → V(OH)2⁺ + O + 2 e⁻", "eV": {"ωB97M-V": 13.32, "PBE0-D3(BJ)": 13.33, "r²SCAN-D4": 14.16, "B2GP-PLYP-D3(BJ)": 13.85, "CCSD(T)": 13.92}, "agreement": "They agree on its sign, and span 0.84 eV (6% of ωB97M-V's).", "of_which_eV": {"zero-point": -0.09, "spin–orbit": 0.0}, "dissociation_energy_of_VO(OH)2⁺_into_these_in_ωB97M-V_eV": 4.34}, {"dissociative ionisation": "e⁻ + VO(OH)2 → V(OH)2 + O⁺ + 2 e⁻", "eV": {"ωB97M-V": 19.54, "PBE0-D3(BJ)": 19.56, "r²SCAN-D4": 20.16, "B2GP-PLYP-D3(BJ)": 19.91, "CCSD(T)": 19.77}, "agreement": "They agree on its sign, and span 0.62 eV (3% of ωB97M-V's).", "of_which_eV": {"zero-point": -0.11, "spin–orbit": 0.0}, "dissociation_energy_of_VO(OH)2⁺_into_these_in_ωB97M-V_eV": 10.56}, {"dissociative attachment": "e⁻ + VO(OH)2 → V(OH)2⁻ + O", "eV": {"ωB97M-V": 5.46, "PBE0-D3(BJ)": 5.61, "r²SCAN-D4": 6.38, "B2GP-PLYP-D3(BJ)": 6.2, "CCSD(T)": 6.04}, "agreement": "They agree on its sign, and span 0.92 eV (17% of ωB97M-V's).", "of_which_eV": {"zero-point": -0.16, "spin–orbit": 0.0}, "dissociation_energy_of_VO(OH)2⁻_into_these_in_ωB97M-V_eV": 6.82}, {"dissociative attachment": "e⁻ + VO(OH)2 → V(OH)2 + O⁻", "eV": {"ωB97M-V": 4.28, "PBE0-D3(BJ)": 4.36, "r²SCAN-D4": 4.98, "B2GP-PLYP-D3(BJ)": 4.89, "CCSD(T)": 4.87}, "agreement": "They agree on its sign, and span 0.70 eV (16% of ωB97M-V's).", "of_which_eV": {"zero-point": -0.11, "spin–orbit": 0.0}, "dissociation_energy_of_VO(OH)2⁻_into_these_in_ωB97M-V_eV": 5.64}, {"ion pair": "e⁻ + VO(OH)2 → V(OH)2⁺ + O⁻ + e⁻", "eV": {"ωB97M-V": 11.85, "PBE0-D3(BJ)": 11.96, "r²SCAN-D4": 12.67, "B2GP-PLYP-D3(BJ)": 12.48, "CCSD(T)": 12.53}, "agreement": "They agree on its sign, and span 0.82 eV (7% of ωB97M-V's).", "of_which_eV": {"zero-point": -0.09, "spin–orbit": 0.0}}]}, {"parts": [{"species": "VO(OH)", "name": "hydroxooxovanadium", "spins": {"VO(OH)": "triplet", "VO(OH)⁺": "doublet", "VO(OH)⁻": "quartet"}, "in_ωB97M-V_eV": {"adiabatic ionisation energy": 8.17, "adiabatic electron affinity": 1.21}}, {"species": "OH", "name": "hydroxyl radical", "spins": {"OH": "doublet", "OH⁺": "triplet", "OH⁻": "singlet"}, "in_ωB97M-V_eV": {"adiabatic ionisation energy": 12.98, "adiabatic electron affinity": 1.7}}], "thresholds": [{"bond dissociation energy at 0 K": "VO(OH)2 → VO(OH) + OH", "eV": {"ωB97M-V": 4.57, "PBE0-D3(BJ)": 4.59, "r²SCAN-D4": 5.11, "B2GP-PLYP-D3(BJ)": 4.88, "CCSD(T)": 4.99}, "agreement": "They agree on its sign, and span 0.54 eV (12% of ωB97M-V's).", "of_which_eV": {"zero-point": -0.16, "spin–orbit": 0.0}}, {"dissociative ionisation": "e⁻ + VO(OH)2 → VO(OH)⁺ + OH + 2 e⁻", "eV": {"ωB97M-V": 12.73, "PBE0-D3(BJ)": 12.71, "r²SCAN-D4": 12.85, "B2GP-PLYP-D3(BJ)": 12.69, "CCSD(T)": 12.92}, "agreement": "They agree on its sign, and span 0.23 eV (2% of ωB97M-V's).", "of_which_eV": {"zero-point": -0.13, "spin–orbit": 0.0}, "dissociation_energy_of_VO(OH)2⁺_into_these_in_ωB97M-V_eV": 3.75}, {"dissociative ionisation": "e⁻ + VO(OH)2 → VO(OH) + OH⁺ + 2 e⁻", "eV": {"ωB97M-V": 17.54, "PBE0-D3(BJ)": 17.55, "r²SCAN-D4": 18.1, "B2GP-PLYP-D3(BJ)": 17.81, "CCSD(T)": 17.92}, "agreement": "They agree on its sign, and span 0.56 eV (3% of ωB97M-V's).", "of_which_eV": {"zero-point": -0.2, "spin–orbit": 0.0}, "dissociation_energy_of_VO(OH)2⁺_into_these_in_ωB97M-V_eV": 8.56}, {"dissociative attachment": "e⁻ + VO(OH)2 → VO(OH)⁻ + OH", "eV": {"ωB97M-V": 3.36, "PBE0-D3(BJ)": 3.24, "r²SCAN-D4": 3.6, "B2GP-PLYP-D3(BJ)": 3.69, "CCSD(T)": 3.67}, "agreement": "They agree on its sign, and span 0.45 eV (13% of ωB97M-V's).", "of_which_eV": {"zero-point": -0.19, "spin–orbit": 0.0}, "dissociation_energy_of_VO(OH)2⁻_into_these_in_ωB97M-V_eV": 4.72}, {"dissociative attachment": "e⁻ + VO(OH)2 → VO(OH) + OH⁻", "eV": {"ωB97M-V": 2.86, "PBE0-D3(BJ)": 3.02, "r²SCAN-D4": 3.49, "B2GP-PLYP-D3(BJ)": 3.14, "CCSD(T)": 3.21}, "agreement": "They agree on its sign, and span 0.63 eV (22% of ωB97M-V's).", "of_which_eV": {"zero-point": -0.16, "spin–orbit": 0.0}, "dissociation_energy_of_VO(OH)2⁻_into_these_in_ωB97M-V_eV": 4.22}, {"ion pair": "e⁻ + VO(OH)2 → VO(OH)⁺ + OH⁻ + e⁻", "eV": {"ωB97M-V": 11.03, "PBE0-D3(BJ)": 11.13, "r²SCAN-D4": 11.24, "B2GP-PLYP-D3(BJ)": 10.95, "CCSD(T)": 11.14}, "agreement": "They agree on its sign, and span 0.29 eV (3% of ωB97M-V's).", "of_which_eV": {"zero-point": -0.13, "spin–orbit": 0.0}}]}], "notes": ["In ωB97M-V the lowest dissociative ionisation here is e⁻ + VO(OH)2 → VO(OH)⁺ + OH + 2 e⁻, at 12.73 eV. It's the lowest in the other methods too.", "In ωB97M-V the lowest dissociative attachment here is e⁻ + VO(OH)2 → VO(OH) + OH⁻, at 2.86 eV. It's the lowest in the other methods too."]}, "structures": [{"species": "VO(OH)2", "spin": "doublet", "⟨S²⟩_in_ωB97M-V": 0.76, "in_ωB97X-D3(BJ)": {"parts": [{"part": "V", "count": 1, "Hirshfeld_charge_e": 0.65, "Hirshfeld_spin": 1.03}, {"part": "O", "count": 1, "distances_Å": {"V–O": 1.565}, "Hirshfeld_charge_e": -0.34, "Hirshfeld_spin": -0.04}, {"part": "OH", "count": 2, "distances_Å": {"V–O": 1.785}, "Hirshfeld_charge_e": -0.15, "Hirshfeld_spin": 0.01}], "angles_degrees": {"O–V–O": [119, 121]}, "zero_point_energy_eV": 0.809, "harmonic_wavenumbers_cm⁻¹": "87 201 253 476 497 510 514 708 817 1129 3925 3929", "atoms_Å": "V 0.000 0.000 0.000; O -1.475 -0.124 -0.507; O 0.385 -0.437 1.687; H -0.197 -0.757 2.379; O 1.266 0.573 -1.121; H 1.188 0.835 -2.040"}}, {"species": "VO(OH)2⁺", "spin": "singlet", "spins_relaxed": ["singlet", "triplet"], "starts_relaxed": {"by the learned potential": 30, "by DFT": 9}, "in_ωB97X-D3(BJ)": {"parts": [{"part": "V", "count": 1, "Hirshfeld_charge_e": 1.04}, {"part": "O", "count": 1, "distances_Å": {"V–O": 1.521}, "Hirshfeld_charge_e": -0.15}, {"part": "OH", "count": 2, "distances_Å": {"V–O": 1.704}, "Hirshfeld_charge_e": 0.05}], "angles_degrees": {"O–V–O": [112, 114]}, "zero_point_energy_eV": 0.851, "harmonic_wavenumbers_cm⁻¹": "186 265 305 543 547 638 668 864 937 1224 3770 3783", "atoms_Å": "V 0.000 0.000 0.000; O -1.406 0.132 -0.565; O 0.027 0.159 1.696; H -0.675 0.269 2.358; O 1.116 1.000 -0.811; H 1.034 1.590 -1.579"}}, {"species": "VO(OH)2⁻", "spin": "triplet", "⟨S²⟩_in_ωB97M-V": 2.02, "spins_relaxed": ["singlet", "triplet"], "electronic_energies_of_other_low_spins_over_this_one_eV": {"singlet": {"ωB97M-V": 0.15, "PBE0-D3(BJ)": 0.24, "r²SCAN-D4": 0.09, "B2GP-PLYP-D3(BJ)": 0.27, "note": "This is a mixture of spins (⟨S²⟩ is 0.57 in ωB97M-V), so the pure singlet's gap may differ much."}}, "starts_relaxed": {"by the learned potential": 52, "by DFT": 16}, "in_ωB97X-D3(BJ)": {"parts": [{"part": "V", "count": 1, "Hirshfeld_charge_e": 0.25, "Hirshfeld_spin": 1.98}, {"part": "O", "count": 1, "distances_Å": {"V–O": 1.629}, "Hirshfeld_charge_e": -0.54, "Hirshfeld_spin": -0.07}, {"part": "OH", "count": 2, "distances_Å": {"V–O": 1.917}, "Hirshfeld_charge_e": -0.36, "Hirshfeld_spin": 0.05}], "angles_degrees": {"O–V–O": [114, 123]}, "zero_point_energy_eV": 0.735, "harmonic_wavenumbers_cm⁻¹": "92 137 175 203 209 510 530 558 615 979 3922 3933", "atoms_Å": "V 0.000 0.000 0.000; O -1.623 0.122 -0.066; O 0.935 -0.601 1.562; H 0.745 -0.188 2.405; O 1.151 0.482 -1.454; H 0.752 0.790 -2.268"}}], "notes_on_the_results": {"doubts": ["ωB97M-V is 0.67 eV from CCSD(T) for e⁻ + VO(OH)2 → V(OH)2⁺ + O⁻ + e⁻ (and over 0.35 eV for the vertical ionisation energy and 7 more thresholds), so the main value is unsure.", "CCSD(T) is unsure, since its triples move it by 1.25 eV for e⁻ + VO(OH)2 → V(OH)2 + O⁺ + 2 e⁻ (and over 0.6 eV for the adiabatic ionisation energy, the vertical ionisation energy and 7 more thresholds).", "The methods disagree on the spin of V(OH)2⁻: the quintet is lower in r²SCAN-D4, by up to 0.06 eV. The relaxed V(OH)2⁻ is taken as the triplet in every method.", "In ωB97M-V, V(OH)2⁻ is a mixture of spins (⟨S²⟩ is 2.24, against 2.00 for a pure triplet), and no energy is corrected for that.", "In r²SCAN-D4, VO(OH)⁺ slid away from the electronic state that it started in.", "In the reference determinant of CCSD(T), VO(OH)2⁻ at the neutral's structure is a mixture of spins (⟨S²⟩ is 0.68, against 0.00 for a pure singlet), which makes CCSD(T) and B2GP-PLYP-D3(BJ) less sure."]}, "run_times": ["ωB97X-D3(BJ) relaxations of a neutral species, with its vibrations, and its single points in four functionals and with spin–orbit coupling, and its ions at that structure, its Hartree–Fock orbitals and its dipole in small fields, in PySCF, 5 runs (1 to 6 atoms): 21 to 794 s each on 4 vCPUs (AMD EPYC).", "CCSD(T) in a quadruple-zeta basis, in PySCF, 6 runs (6 atoms): 98 to 541 s each on 16 vCPUs (AMD EPYC, Intel Xeon).", "search over the ions' shapes, conformers and spins, with the learned potential OrbMol-v2, 3 runs (4 to 6 atoms): 34 to 42 s each on 4 vCPUs (AMD EPYC).", "ωB97X-D3(BJ) relaxations of a cation, with its vibrations, and its single points in four functionals and with spin–orbit coupling, in PySCF, 5 runs (1 to 6 atoms): 7 to 427 s each on 4 vCPUs (AMD EPYC).", "ωB97X-D3(BJ) relaxations of an anion, with its vibrations, and its single points in four functionals and with spin–orbit coupling, in PySCF, 5 runs (1 to 6 atoms): 10 to 818 s each on 4 vCPUs (AMD EPYC).", "search over shapes, conformers and spins, with the learned potential OrbMol-v2, 2 runs (4 to 5 atoms): 13 to 30 s each on 4 vCPUs (AMD EPYC).", "CCSD(T) in a quadruple-zeta basis, in PySCF, 9 runs (4 to 5 atoms): 108 to 664 s each on 8 vCPUs (AMD EPYC, Intel Xeon).", "CCSD(T) in a quadruple-zeta basis, in PySCF, 6 runs (1 to 2 atoms): 5 to 10 s each on 4 vCPUs (AMD EPYC).", "a repeat of two charges' ωB97M-V single points, for the orbital between them, in PySCF (6 atoms): 73 s on 4 vCPUs (AMD EPYC)."]}